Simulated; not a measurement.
{"formula": "Cu2ZnGeSe2S2", "space_group": "Pmn2_1", "property": "piezoelectric response", "method": {"name": "r²SCAN, from the Berry phases and stresses of strained cells, the Born charges and the vibrations at Γ, at 0 K", "program": "dft", "known_error": "In our tests of r²SCAN on three crystals like wurtzite, d₃₃ was 2 to 20% from the measured one, and a soft crystal's coefficients, or those whose electrons' and atoms' parts largely cancel, can be much further off."}, "notes": ["The coefficients are the independent ones of one domain, in Voigt's notation, with x along a and y in the plane of a and b. e is for a held strain, and d for a free crystal. Both change sign in the inverted crystal.", "The remaining notes are on the crystal's structure and ground state.", "r²SCAN puts Cu's and Ag's filled d levels too high, so such a compound's gap is typically 0.6 to 1.1 eV too narrow, and can close."], "caution": "Some of these results are doubtful; see the notes after them.", "structure": {"cell": {"a": 7.672, "b": 6.646, "c": 6.309}, "sites": [["Cu", "4b", 0.249, 0.1895, 0], ["Zn", "2a", 0, 0.3541, 0.485], ["Ge", "2a", 0, 0.6616, 0.9889], ["Se", "4b", 0.2479, 0.8385, 0.1195], ["S", "2a", 0, 0.3431, 0.1126], ["S", "2a", 0, 0.6768, 0.6288]], "relaxed_in": "r²SCAN", "starting_structure": "a calculated one from the Materials Project"}, "values": {"largest_longitudinal_e_C_per_m2": 0.06, "largest_longitudinal_d_pC_per_N": 0.5, "largest_shear_d_pC_per_N": 1.1, "size_of_hydrostatic_d_pC_per_N": 1.0, "largest_longitudinal_g_mV_m_per_N": 4.8, "largest_thickness_coupling_k2_percent": 0.0, "largest_shear_thickness_coupling_k2_percent": 0.1, "largest_clamped_film_e31f_C_per_m2": 0.11, "largest_harvesting_figure_GPa": 0.13, "e_C_per_m2": {"e15": 0.02, "e24": 0.0, "e31": 0.11, "e32": 0.11, "e33": -0.01}, "d_pC_per_N": {"d15": 0.7, "d24": 0.0, "d31": 0.7, "d32": 0.8, "d33": -0.5}, "elastic_constants_GPa": {"C11": 125, "C12": 54.0, "C13": 40.6, "C22": 117, "C23": 41.8, "C33": 151, "C44": 28.3, "C55": 27.7, "C66": 30.2}}, "ground_state": {"method": "r²SCAN", "program": "dft", "energy_above_hull_meV_per_atom": 7, "magnetic_order": "none"}, "notes_on_the_results": {"notes": ["The longitudinal e is largest in size along (x, y, z) = (0.83, 0.00, 0.56), at +0.06 C/m². Of that, −0.21 comes from the electrons with the atoms held, and +0.27 from the atoms' shifts, to which the vibration at 263 cm⁻¹ (53% Ge, 29% Se and 13% S, by kinetic energy) gives +0.17.", "A plate's most nearly longitudinal thickness vibration has a coupling k² of under 0.1%, however the plate is cut. A shear thickness vibration's k² is up to 0.1%, with the normal along (x, y, z) = (0.52, 0.00, 0.85). Its motion is along (x, y, z) = (0.93, 0.00, −0.37), with an e of 0.05 C/m² in size and a stiffness at zero field of 42.0 GPa. The static permittivity along that normal is 11.2.", "In a film that its substrate holds in the plane, the transverse coefficient e₃₁,f, which is the charge on its faces for a stretch in the plane, is up to 0.11 C/m² in size, with the film's normal along c. With that normal, e₃₁,f is +0.11 C/m² for any stretch in the plane. Of the +0.11, −0.35 comes from the electrons with the atoms held, and +0.46 from the atoms' shifts. The harvesting figure e₃₁,f²/ε is up to 0.13 GPa, with the normal along c, where the film's relative permittivity is 11.2.", "In size, the largest longitudinal d is 0.5 pC/N, along c. The largest voltage coefficient g of a plate with electrodes on its faces, which is d over the free crystal's permittivity, both along its normal, is 4.8 mV m/N, along (x, y, z) = (0.87, 0.00, 0.50). The largest shear coefficient of any cut is 1.1 pC/N in size, with the field along (x, y, z) = (0.52, 0.00, 0.85), and the shear in a plane that contains the field. The hydrostatic coefficient, which is the polarisation that an equal pressure on all sides gives, is 1.0 pC/N in size. For a field along the polar axis, in whichever sense gives the larger result, the least of the three principal strain coefficients is −0.5 pC/N. That is no further from zero than its error of 0.8 pC/N, so its sign isn't settled.", "The electrons' and the atoms' parts largely cancel, so e and the figures that follow from it are rough.", "The remaining notes are on the crystal's structure and ground state.", "Learned potentials relaxed some other structures of this formula and put them higher, and DFT didn't calculate them, so one may still be lower."]}, "run_times": {"this_property": ["r²SCAN DFPT Γ-point phonons, permittivity and Born charges with their ground state (16 atoms, 120 k-points, further k-points of its own for the field's response): 3.0 min on 16 vCPUs (AMD EPYC).", "r²SCAN single point with Berry-phase polarisation, 7 runs (16 atoms, 294 k-points): 23 to 47 s each on 16 vCPUs (AMD EPYC), summing to 4.3 min.", "Together these used 1.9 vCPU-hours."]}}